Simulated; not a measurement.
{"formula": "Sr3MgPt3", "space_group": "Cmcm", "property": "optical response and colour of a metal", "method": {"name": "r²SCAN", "program": "dft", "known_error": "In our tests on 21 metals, its reflectance near 633 nm missed the measured one by 4 percentage points in the median, but by 19 to 28 in copper, TiN and AuAl₂, and in an earlier test by 38 in VN."}, "notes": ["The spectrum is that of independent particles, without local fields or spin–orbit coupling. The free electrons' damping isn't calculated, but taken as 0.1 eV. The transitions between bands are smeared by 0.1 eV, and their lifetimes, which would smooth peaks and dips, are left out.", "A reflectance is a flat surface's at normal incidence, and the colour is that of its mirror reflection in daylight. They and ε are means over polarisations. The film is free-standing and has that mean ε, and the sunlight is AM1.5G. The sphere is far smaller than the wavelength, and a value for a range is a mean over photon energy. The dip is the lowest clear local minimum from 390 to 750 nm, and its place is only rough.", "The lowest plasmon is taken as the first energy at which ε₁ rises through zero with an ε₂ under 2, or under 5 if that zero is sharp."], "structure": {"cell": {"a": 4.416, "b": 11.098, "c": 14.503}, "sites": [["Sr", "4c", 0, 0.0049, 0.25], ["Sr", "8f", 0, 0.2864, 0.1071], ["Mg", "4a", 0, 0, 0], ["Pt", "4c", 0, 0.6984, 0.25], ["Pt", "8f", 0, 0.4229, 0.5858]], "relaxed_in": "r²SCAN", "starting_structure": "a calculated one from the Alexandria database"}, "values": {"unscreened_plasma_energy_of_free_electrons_eV": 3.23, "least_unscreened_plasma_energy_over_polarisations_eV": 2.84, "polarisation_of_plasmon_and_onset": "along c", "lowest_plasmon_eV": null, "interband_onset_eV": null, "reflectance_percent": {"450 nm": 35, "550 nm": 41, "633 nm": 49, "650 nm": 50}, "permittivity_at_633_nm": {"ε1": -3.4, "ε2": 10}, "dip_in_reflectance": {"wavelength_nm": 480, "reflectance_percent": 33}, "interband_ε2": {"0.5 eV": 45, "0.75 eV": 34, "1 eV": 31, "1.25 eV": 19, "1.5 eV": 13, "2 eV": 9.4, "3 eV": 8.7, "5 eV": 4.7}, "plasmonic_quality_−ε1/ε2_at_633_nm": 0.34, "colour_CIELAB": {"L*": 70, "a*": 7, "b*": 9, "C*": 11}, "sunlight_absorbed_by_an_opaque_piece_percent": 47, "daylight_through_a_10_nm_film_percent": 48, "width_of_hyperbolic_range_eV": 0.0, "absorption_of_a_small_sphere_in_water_um2_per_um3": {"400 to 700 nm": 25, "700 to 1350 nm": 8.7}, "mean_interband_ε2_from_800_to_2500_nm": 27}, "ground_state": {"method": "r²SCAN", "program": "dft", "energy_above_hull_meV_per_atom": 1, "magnetic_order": "none"}, "notes_on_the_results": {"notes": ["The free electrons' plasma energy is 3.23 eV (3.4 along a, 2.8 along b and 3.4 along c). The plasmon is given for light polarised along c, where the crystal conducts best. That polarisation's ε₁ first rises through zero at 6.91 eV, but with an ε₂ of 2.1 that is too damped to count as a plasmon. With such a loss a zero counts only if its width is under a fifth of its energy, and this one's width is more than that energy. That polarisation has no plasmon up to 24 eV.", "Up to 8 eV, the mean ε₂ of the transitions between bands has a local peak of 8.7 at 3.0 eV. For light polarised along c, the ε₂ of the transitions between bands is already over 1 at 0.3 eV, the lowest energy that is looked at, so no onset is given.", "At 633 nm, by axis, ε is −2.9 + 5.9i along a, 0.00 + 8.8i along b and −7.3 + 16i along c. Depending on the polarisation, it reflects 47% along a, 40% along b and 61% along c, a contrast of 21 points.", "The absorption of a small sphere of it in water has no strong, clear peak between 0.5 and 5 eV, but rises to 106 μm² per μm³ by 5 eV. The sphere's plasmon needs ε₁ near −3.5 and a small ε₂.", "From 1.96 eV to 4.57 eV, ε₁ is negative for one polarisation and positive for another, and that is the widest of several such stretches. But to count as hyperbolic it has to be larger in size than ε₂ in both, and no such range is 0.05 eV wide. Within that stretch it comes nearest at 2.38 eV, where ε is 1.8 + 3.7i along a, 0.69 + 8.3i along b and −3.7 + 7.8i along c."]}, "run_times": {"this_property": ["r²SCAN single point with independent-particle optics (14 atoms, 160 k-points, 40-point k-mesh for the optics, 254 bands, k·p interpolation between the k-points): 3.2 min on 4 vCPUs (AMD EPYC)."]}}